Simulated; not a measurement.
{"formula": "YSc3Ga4", "space_group": "P4/mmm", "property": "optical response and colour of a metal", "method": {"name": "r²SCAN", "program": "dft", "known_error": "In our tests on 21 metals, its reflectance near 633 nm missed the measured one by 4 percentage points in the median, but by 19 to 28 in copper, TiN and AuAl₂, and in an earlier test by 38 in VN."}, "notes": ["The spectrum is that of independent particles, without local fields or spin–orbit coupling. The free electrons' damping isn't calculated, but taken as 0.1 eV. The transitions between bands are smeared by 0.1 eV, and their lifetimes, which would smooth peaks and dips, are left out.", "A reflectance is a flat surface's at normal incidence, and the colour is that of its mirror reflection in daylight. They and ε are means over polarisations. The film is free-standing and has that mean ε, and the sunlight is AM1.5G. The sphere is far smaller than the wavelength, and a value for a range is a mean over photon energy.", "The lowest plasmon is taken as the first energy at which ε₁ rises through zero with an ε₂ under 2, or under 5 if that zero is sharp. The strongest peak of energy loss can lie far higher. Over 8 eV ε₁ often grazes zero, so the plasmon can be many eV wide, and another zero could have counted. Its energy hasn't been tested against measurement."], "values": {"unscreened_plasma_energy_of_free_electrons_eV": 3.95, "polarisation_of_plasmon_and_onset": "none, as they are those of the mean ε", "lowest_plasmon_eV": 14.19, "interband_onset_eV": null, "reflectance_percent": {"450 nm": 59, "550 nm": 58, "633 nm": 58, "650 nm": 59}, "permittivity_at_633_nm": {"ε1": -0.48, "ε2": 27}, "interband_ε2": {"0.5 eV": 10, "0.75 eV": 15, "1 eV": 27, "1.25 eV": 44, "1.5 eV": 36, "2 eV": 26, "3 eV": 16, "5 eV": 8.2}, "plasmonic_quality_−ε1/ε2_at_633_nm": 0.02, "colour_CIELAB": {"L*": 81, "a*": 0, "b*": -1, "C*": 1}, "sunlight_absorbed_by_an_opaque_piece_percent": 41, "daylight_through_a_10_nm_film_percent": 18, "width_of_hyperbolic_range_eV": 0.0, "absorption_of_a_small_sphere_in_water_um2_per_um3": {"400 to 700 nm": 12, "700 to 1350 nm": 3.5}, "mean_interband_ε2_from_800_to_2500_nm": 28}, "structure": {"cell": {"a": 4.807, "c": 6.806}, "sites": [["Y", "1a", 0, 0, 0], ["Sc", "1b", 0, 0, 0.5], ["Sc", "1c", 0.5, 0.5, 0], ["Sc", "1d", 0.5, 0.5, 0.5], ["Ga", "4i", 0, 0.5, 0.2625]], "relaxed_in": "r²SCAN", "starting_structure": "a calculated one from the Alexandria database"}, "ground_state": {"method": "r²SCAN", "program": "dft", "energy_above_hull_meV_per_atom": 89, "magnetic_order": "none"}, "notes_on_the_results": {"notes": ["The free electrons' plasma energy is 3.95 eV (4.0 across c and 3.9 along c). The mean ε₁ first rises through zero at 0.63 eV, but with an ε₂ of 19 that is too damped to count as a plasmon. The lowest zero that is sharp, or has little loss, is the plasmon at 14.19 eV.", "Up to 8 eV, the mean ε₂ of the transitions between bands has local peaks of 43 at 1.3 eV and 8.8 at 5.3 eV. It is already over 1 at 0.3 eV, the lowest energy that is looked at, so no onset is given. A clear window, in which it stays under 1 just above the plasmon, is looked for only where the plasmon lies under 5 eV.", "At 633 nm, by axis, ε is 0.43 + 26i across c and −2.3 + 27i along c. Depending on the polarisation, it reflects 58% across c and 60% along c, a contrast of 2 points.", "Between 0.5 and 5 eV, a small sphere of it in water absorbs with its most prominent peak at 4.48 eV, where its cross-section for each volume is 69 μm² per μm³ and ε is −2.2 + 6.4i for the polarisation that absorbs most. The sphere's plasmon needs ε₁ near −3.5 and a small ε₂.", "From 1.80 eV to 2.07 eV, ε₁ is negative for one polarisation and positive for another. But to count as hyperbolic it has to be larger in size than ε₂ in both, and no such range is 0.05 eV wide. Within that stretch it comes nearest at 1.84 eV, where ε is 0.49 + 28i across c and −0.61 + 30i along c."]}, "run_times": {"this_property": ["r²SCAN single point with independent-particle optics (8 atoms, 392 k-points, 196-point k-mesh for the optics, 117 bands, k·p interpolation between the k-points): 67 s on 4 vCPUs (AMD EPYC)."]}}